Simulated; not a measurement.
{"material": "amorphous Be₂Ta₂O₇ on GaN", "family": "amorphous insulators on GaN and silicon carbide", "design": {"channel": "GaN", "host": "Ta", "guest": "Be", "share": 0.5, "nitrogen": 0}, "what": "one periodic stack of amorphous Be₂Ta₂O₇ and GaN(0001), with two interfaces", "formula": "Be22Ga120Ta22H18N120O86", "method": "Quenched from the melt with the learned potential PET-MAD, and partly relaxed in r²SCAN with the channel's inner planes held. The barriers use this stack's line-up, HSE06 edges for the channel, and dielectric-dependent PBE0 edges for the vibrating glass. The channel is two mirrored halves, whose backs are capped with hydrogen and face each other across a gap.", "check_against_measurements": {"summary": "Barriers for holes were compared with 18 photoemission values from three groups, mostly of simple oxides on GaN. A change of insulator within one group's values was 0.63 eV off, against 1.03 eV for predicting no change, but among the metal oxides alone it was hardly better than predicting no change. Barriers for electrons failed the same check (1.6 eV off, no better than no change), and oxynitrides, the interface's own dipole and the other properties are unchecked.", "properties": {"barrier for holes": {"bar": "missed, with an error in a change of 0.63 eV, where 0.5 was allowed and predicting no change gives 1.03", "least_change_taken_as_resolved": "0.65 eV"}}, "failed": {"barrier for electrons": "an error in a change of 1.63 eV, against a bar of 0.50 and 1.60 for predicting no change"}}, "known_limit": "Against 12 measured cases on GaN and SiC, ten of this method's conduction edges were within about 0.8 eV, as often high as low. MgO's was about 3 eV too low, and that of an oxide of Al and Ti 1.5 eV too high. So a change in the barrier for electrons between insulators was no better than predicting none.", "caveats": ["By our own rule, a cell is partly crystallised if its cations' strongest Bragg peak is over half a perfect crystal's. Glassy ones have 0.15 to 0.4 of it, and some lie between.", "The hybrid's gaps of these glasses can miss those of real films by about 2 eV either way. Silica's is 9.9 eV against a measured 8.9 (Afanas'ev and Stesmans, 2000), and MgO's barriers on GaN are 2.3 eV for holes and 0.1 for electrons, against a measured 1.2 and 2.8 (Supardan and colleagues, 2019)."], "against_photoemission": "This very pair wasn't compared. In the check's Ta₂O₅ on GaN, the insulator's conduction edge over the channel's valence edge is 0.78 eV above one group's measured value, and the barrier for holes is 0.44 eV above one group's measured value. This design may miss by another amount.", "quench_ps": 14.4, "partly_crystallised": false, "strongest_bragg_peak_of_the_cations": 0.179, "barriers_ev": {"electrons": 2.111, "holes": 0.932}, "r2scan_gap_at_one_k_point_ev": 2.057, "largest_force_left_ev_angstrom": 0.042, "structure_from_learned_potential": {"lattice_angstrom": [[9.567, 5.524, 0.0], [-9.567, 5.524, 0.0], [0.0, 0.0, 46.148]], "sites_fractional": [["Ga", 0.9968, 0.4943, 0.609], ["Ga", 0.171, 0.833, 0.6065], ["Ga", 0.0011, 0.9981, 0.6085], ["Ga", 0.1721, 0.3338, 0.6095], ["Ga", 0.3329, 0.6679, 0.6044], ["Ga", 0.3304, 0.163, 0.6067], ["Ga", 0.4962, 0.5039, 0.6062], ["Ga", 0.6652, 0.8379, 0.6078], ["Ga", 0.5026, 0.0054, 0.6092], ["Ga", 0.6623, 0.3357, 0.6084], ["Ga", 0.8319, 0.6655, 0.6085], ["Ga", 0.8367, 0.1689, 0.6088], ["N", 0.1608, 0.662, 0.594], ["N", 0.3372, 0.0011, 0.5932], ["N", 0.1646, 0.1636, 0.5939], ["N", 0.331, 0.4995, 0.5923], ["N", 0.5012, 0.8403, 0.5933], ["N", 0.4959, 0.3346, 0.5938], ["N", 0.668, 0.6716, 0.5944], ["N", 0.8359, 0.001, 0.5949], ["N", 0.6703, 0.1723, 0.5949], ["N", 0.8316, 0.4989, 0.5948], ["N", 0.9995, 0.83, 0.5947], ["N", 0.0043, 0.3318, 0.5949], ["Ga", 0.165, 0.6655, 0.5515], ["Ga", 0.3347, 0.0004, 0.5513], ["Ga", 0.1662, 0.1665, 0.5518], ["Ga", 0.3326, 0.4989, 0.5509], ["Ga", 0.5008, 0.8353, 0.5514], ["Ga", 0.4996, 0.3334, 0.5516], ["Ga", 0.6672, 0.6678, 0.5518], ["Ga", 0.8341, 0.0004, 0.5522], ["Ga", 0.6672, 0.1674, 0.5523], ["Ga", 0.8332, 0.4997, 0.5522], ["Ga", 0.9996, 0.8329, 0.552], ["Ga", 0.001, 0.333, 0.5524], ["N", 0.0, 0.5, 0.5378], ["N", 0.1667, 0.8333, 0.5378], ["N", 0.0, 0.0, 0.5378], ["N", 0.1667, 0.3333, 0.5378], ["N", 0.3333, 0.6667, 0.5378], ["N", 0.3333, 0.1667, 0.5378], ["N", 0.5, 0.5, 0.5378], ["N", 0.6667, 0.8333, 0.5378], ["N", 0.5, 0.0, 0.5378], ["N", 0.6667, 0.3333, 0.5378], ["N", 0.8333, 0.6667, 0.5378], ["N", 0.8333, 0.1667, 0.5378], ["Ga", 0.0, 0.5, 0.4954], ["Ga", 0.1667, 0.8333, 0.4954], ["Ga", 0.0, 0.0, 0.4954], ["Ga", 0.1667, 0.3333, 0.4954], ["Ga", 0.3333, 0.6667, 0.4954], ["Ga", 0.3333, 0.1667, 0.4954], ["Ga", 0.5, 0.5, 0.4954], ["Ga", 0.6667, 0.8333, 0.4954], ["Ga", 0.5, 0.0, 0.4954], ["Ga", 0.6667, 0.3333, 0.4954], ["Ga", 0.8333, 0.6667, 0.4954], ["Ga", 0.8333, 0.1667, 0.4954], ["N", 0.1667, 0.6667, 0.4816], ["N", 0.3333, 1.0, 0.4816], ["N", 0.1667, 0.1667, 0.4816], ["N", 0.3333, 0.5, 0.4816], ["N", 0.5, 0.8333, 0.4816], ["N", 0.5, 0.3333, 0.4816], ["N", 0.6667, 0.6667, 0.4816], ["N", 0.8333, 1.0, 0.4816], ["N", 0.6667, 0.1667, 0.4816], ["N", 0.8333, 0.5, 0.4816], ["N", 0.0, 0.8333, 0.4816], ["N", 1.0, 0.3333, 0.4816], ["Ga", 0.1667, 0.6667, 0.4392], ["Ga", 0.3333, 1.0, 0.4392], ["Ga", 0.1667, 0.1667, 0.4392], ["Ga", 0.3333, 0.5, 0.4392], ["Ga", 0.5, 0.8333, 0.4392], ["Ga", 0.5, 0.3333, 0.4392], ["Ga", 0.6667, 0.6667, 0.4392], ["Ga", 0.8333, 1.0, 0.4392], ["Ga", 0.6667, 0.1667, 0.4392], ["Ga", 0.8333, 0.5, 0.4392], ["Ga", 0.0, 0.8333, 0.4392], ["Ga", 1.0, 0.3333, 0.4392], ["N", 0.0, 0.5, 0.4253], ["N", 0.1667, 0.8333, 0.4253], ["N", 0.0, 0.0, 0.4253], ["N", 0.1667, 0.3333, 0.4253], ["N", 0.3333, 0.6667, 0.4253], ["N", 0.3333, 0.1667, 0.4253], ["N", 0.5, 0.5, 0.4253], ["N", 0.6667, 0.8333, 0.4253], ["N", 0.5, 0.0, 0.4253], ["N", 0.6667, 0.3333, 0.4253], ["N", 0.8333, 0.6667, 0.4253], ["N", 0.8333, 0.1667, 0.4253], ["Ga", 0.0, 0.5, 0.3829], ["Ga", 0.1667, 0.8333, 0.3829], ["Ga", 0.0, 0.0, 0.3829], ["Ga", 0.1667, 0.3333, 0.3829], ["Ga", 0.3333, 0.6667, 0.3829], ["Ga", 0.3333, 0.1667, 0.3829], ["Ga", 0.5, 0.5, 0.3829], ["Ga", 0.6667, 0.8333, 0.3829], ["Ga", 0.5, 0.0, 0.3829], ["Ga", 0.6667, 0.3333, 0.3829], ["Ga", 0.8333, 0.6667, 0.3829], ["Ga", 0.8333, 0.1667, 0.3829], ["N", 0.1667, 0.6667, 0.369], ["N", 0.3333, 1.0, 0.369], ["N", 0.1667, 0.1667, 0.369], ["N", 0.3333, 0.5, 0.369], ["N", 0.5, 0.8333, 0.369], ["N", 0.5, 0.3333, 0.369], ["N", 0.6667, 0.6667, 0.369], ["N", 0.8333, 1.0, 0.369], ["N", 0.6667, 0.1667, 0.369], ["N", 0.8333, 0.5, 0.369], ["N", 0.0, 0.8333, 0.369], ["N", 1.0, 0.3333, 0.369], ["H", 0.3333, 1.0, 0.3469], ["H", 0.1667, 0.1667, 0.3469], ["H", 0.3333, 0.5, 0.3469], ["H", 0.5, 0.8333, 0.3469], ["H", 0.6667, 0.6667, 0.3469], ["H", 0.6667, 0.1667, 0.3469], ["H", 0.8333, 0.5, 0.3469], ["H", 0.0, 0.8333, 0.3469], ["H", 1.0, 0.3333, 0.3469], ["Ga", 0.9993, 0.5001, 0.0013], ["Ga", 0.1742, 0.8355, 0.9983], ["Ga", 0.0105, 0.0035, 0.0011], ["Ga", 0.1602, 0.3307, 0.9995], ["Ga", 0.3368, 0.6673, 0.0014], ["Ga", 0.3379, 0.1699, 0.9998], ["Ga", 0.5001, 0.502, 0.0006], ["Ga", 0.669, 0.8371, 0.9985], ["Ga", 0.5059, 0.004, 0.9998], ["Ga", 0.6696, 0.3364, 0.001], ["Ga", 0.8357, 0.6733, 0.9997], ["Ga", 0.8312, 0.1656, 0.0055], ["N", 0.168, 0.6668, 0.0135], ["N", 0.3375, 0.0028, 0.0131], ["N", 0.172, 0.1713, 0.0138], ["N", 0.3295, 0.4963, 0.0132], ["N", 0.505, 0.8362, 0.014], ["N", 0.5021, 0.3365, 0.0146], ["N", 0.6667, 0.6708, 0.0132], ["N", 0.8383, 0.998, 0.0139], ["N", 0.6641, 0.1695, 0.016], ["N", 0.8351, 0.5064, 0.0135], ["N", 0.008, 0.8353, 0.0135], ["N", 0.9998, 0.3346, 0.0157], ["Ga", 0.1668, 0.6672, 0.0561], ["Ga", 0.3338, 0.0003, 0.0557], ["Ga", 0.1679, 0.1677, 0.0562], ["Ga", 0.3326, 0.499, 0.0561], ["Ga", 0.5015, 0.8342, 0.0563], ["Ga", 0.5001, 0.3335, 0.0564], ["Ga", 0.6667, 0.6675, 0.0559], ["Ga", 0.8337, 0.9983, 0.0566], ["Ga", 0.6649, 0.1669, 0.0574], ["Ga", 0.8334, 0.5009, 0.0562], ["Ga", 0.0017, 0.8333, 0.056], ["Ga", 0.0011, 0.3343, 0.0573], ["N", 0.0, 0.5, 0.0701], ["N", 0.1667, 0.8333, 0.0701], ["N", 0.0, 0.0, 0.0701], ["N", 0.1667, 0.3333, 0.0701], ["N", 0.3333, 0.6667, 0.0701], ["N", 0.3333, 0.1667, 0.0701], ["N", 0.5, 0.5, 0.0701], ["N", 0.6667, 0.8333, 0.0701], ["N", 0.5, 0.0, 0.0701], ["N", 0.6667, 0.3333, 0.0701], ["N", 0.8333, 0.6667, 0.0701], ["N", 0.8333, 0.1667, 0.0701], ["Ga", 0.0, 0.5, 0.1126], ["Ga", 0.1667, 0.8333, 0.1126], ["Ga", 0.0, 0.0, 0.1126], ["Ga", 0.1667, 0.3333, 0.1126], ["Ga", 0.3333, 0.6667, 0.1126], ["Ga", 0.3333, 0.1667, 0.1126], ["Ga", 0.5, 0.5, 0.1126], ["Ga", 0.6667, 0.8333, 0.1126], ["Ga", 0.5, 0.0, 0.1126], ["Ga", 0.6667, 0.3333, 0.1126], ["Ga", 0.8333, 0.6667, 0.1126], ["Ga", 0.8333, 0.1667, 0.1126], ["N", 0.1667, 0.6667, 0.1264], ["N", 0.3333, 1.0, 0.1264], ["N", 0.1667, 0.1667, 0.1264], ["N", 0.3333, 0.5, 0.1264], ["N", 0.5, 0.8333, 0.1264], ["N", 0.5, 0.3333, 0.1264], ["N", 0.6667, 0.6667, 0.1264], ["N", 0.8333, 1.0, 0.1264], ["N", 0.6667, 0.1667, 0.1264], ["N", 0.8333, 0.5, 0.1264], ["N", 0.0, 0.8333, 0.1264], ["N", 1.0, 0.3333, 0.1264], ["Ga", 0.1667, 0.6667, 0.1688], ["Ga", 0.3333, 1.0, 0.1688], ["Ga", 0.1667, 0.1667, 0.1688], ["Ga", 0.3333, 0.5, 0.1688], ["Ga", 0.5, 0.8333, 0.1688], ["Ga", 0.5, 0.3333, 0.1688], ["Ga", 0.6667, 0.6667, 0.1688], ["Ga", 0.8333, 1.0, 0.1688], ["Ga", 0.6667, 0.1667, 0.1688], ["Ga", 0.8333, 0.5, 0.1688], ["Ga", 0.0, 0.8333, 0.1688], ["Ga", 1.0, 0.3333, 0.1688], ["N", 0.0, 0.5, 0.1827], ["N", 0.1667, 0.8333, 0.1827], ["N", 0.0, 0.0, 0.1827], ["N", 0.1667, 0.3333, 0.1827], ["N", 0.3333, 0.6667, 0.1827], ["N", 0.3333, 0.1667, 0.1827], ["N", 0.5, 0.5, 0.1827], ["N", 0.6667, 0.8333, 0.1827], ["N", 0.5, 0.0, 0.1827], ["N", 0.6667, 0.3333, 0.1827], ["N", 0.8333, 0.6667, 0.1827], ["N", 0.8333, 0.1667, 0.1827], ["Ga", 0.0, 0.5, 0.2251], ["Ga", 0.1667, 0.8333, 0.2251], ["Ga", 0.0, 0.0, 0.2251], ["Ga", 0.1667, 0.3333, 0.2251], ["Ga", 0.3333, 0.6667, 0.2251], ["Ga", 0.3333, 0.1667, 0.2251], ["Ga", 0.5, 0.5, 0.2251], ["Ga", 0.6667, 0.8333, 0.2251], ["Ga", 0.5, 0.0, 0.2251], ["Ga", 0.6667, 0.3333, 0.2251], ["Ga", 0.8333, 0.6667, 0.2251], ["Ga", 0.8333, 0.1667, 0.2251], ["N", 0.1667, 0.6667, 0.239], ["N", 0.3333, 1.0, 0.239], ["N", 0.1667, 0.1667, 0.239], ["N", 0.3333, 0.5, 0.239], ["N", 0.5, 0.8333, 0.239], ["N", 0.5, 0.3333, 0.239], ["N", 0.6667, 0.6667, 0.239], ["N", 0.8333, 1.0, 0.239], ["N", 0.6667, 0.1667, 0.239], ["N", 0.8333, 0.5, 0.239], ["N", 0.0, 0.8333, 0.239], ["N", 1.0, 0.3333, 0.239], ["H", 0.3333, 1.0, 0.2611], ["H", 0.1667, 0.1667, 0.2611], ["H", 0.3333, 0.5, 0.2611], ["H", 0.5, 0.8333, 0.2611], ["H", 0.6667, 0.6667, 0.2611], ["H", 0.6667, 0.1667, 0.2611], ["H", 0.8333, 0.5, 0.2611], ["H", 0.0, 0.8333, 0.2611], ["H", 1.0, 0.3333, 0.2611], ["O", 0.5092, 0.5331, 0.6463], ["O", 0.2329, 0.6743, 0.9095], ["O", 0.0715, 0.1257, 0.8029], ["Be", 0.2252, 0.3734, 0.6865], ["O", 0.7594, 0.2146, 0.9191], ["O", 0.0409, 0.7839, 0.693], ["O", 0.7652, 0.3567, 0.7513], ["O", 0.7798, 0.356, 0.8102], ["Ta", 0.8712, 0.8831, 0.9396], ["O", 0.4834, 0.1065, 0.8044], ["O", 0.0494, 0.5604, 0.8089], ["O", 0.4429, 0.2511, 0.7406], ["Be", 0.5467, 0.4027, 0.8713], ["O", 0.8436, 0.7303, 0.9617], ["Ta", 0.6375, 0.6506, 0.7816], ["Ta", 0.6501, 0.5104, 0.6694], ["O", 0.5368, 0.5064, 0.7539], ["O", 0.362, 0.6813, 0.9619], ["O", 0.7398, 0.2192, 0.6955], ["O", 0.8913, 0.8389, 0.9031], ["O", 0.9031, 0.0857, 0.9301], ["O", 0.2762, 0.7469, 0.7257], ["O", 0.8252, 0.1495, 0.6491], ["O", 0.0089, 0.3363, 0.7774], ["O", 0.5656, 0.9984, 0.8532], ["Ta", 0.3932, 0.9032, 0.8159], ["O", 0.5509, 0.0664, 0.7427], ["Be", 0.9681, 0.3678, 0.8711], ["O", 0.524, 0.3669, 0.9036], ["O", 0.3136, 0.5374, 0.6938], ["O", 0.6973, 0.8724, 0.9561], ["Be", 0.4391, 0.8074, 0.7235], ["O", 0.6594, 0.3488, 0.9611], ["O", 0.7948, 0.1629, 0.9671], ["O", 0.7412, 0.727, 0.7424], ["O", 0.0508, 0.7754, 0.8671], ["O", 0.5333, 0.0551, 0.6494], ["Ta", 0.4187, 0.5927, 0.8454], ["Be", 0.1049, 0.9844, 0.7318], ["O", 0.238, 0.4402, 0.8217], ["Be", 0.0743, 0.1542, 0.941], ["O", 0.069, 0.534, 0.8628], ["O", 0.8257, 0.7793, 0.8448], ["Be", 0.4917, 0.1744, 0.6605], ["O", 0.3558, 0.1921, 0.9598], ["Ta", 0.9442, 0.3081, 0.9405], ["O", 0.6128, 0.3379, 0.6483], ["Ta", 0.683, 0.0319, 0.9334], ["O", 0.2167, 0.3285, 0.6471], ["Be", 0.1036, 0.8031, 0.7778], ["O", 0.9773, 0.4615, 0.9619], ["O", 0.1217, 0.8692, 0.7461], ["Ta", 0.4581, 0.6638, 0.673], ["O", 0.2104, 0.8609, 0.6456], ["Be", 0.5465, 0.8866, 0.8801], ["O", 0.2161, 0.8369, 0.9592], ["O", 0.3317, 0.3133, 0.6911], ["Ta", 0.1411, 0.9449, 0.67], ["Be", 0.5885, 0.97, 0.761], ["O", 0.3516, 0.6685, 0.6427], ["O", 0.0315, 0.3935, 0.9051], ["Ta", 0.9124, 0.4391, 0.7824], ["O", 0.8067, 0.2905, 0.862], ["Be", 0.1543, 0.5929, 0.8323], ["Ta", 0.5088, 0.3482, 0.9432], ["Ta", 0.7608, 0.101, 0.8584], ["O", 0.9926, 0.2296, 0.8626], ["Be", 0.15, 0.9192, 0.8542], ["O", 0.6487, 0.864, 0.6476], ["O", 0.0422, 0.0127, 0.96], ["Ta", 0.6703, 0.0161, 0.6717], ["Be", 0.2997, 0.2659, 0.66], ["O", 0.2662, 0.472, 0.878], ["Be", 0.7172, 0.9703, 0.7965], ["O", 0.021, 0.9796, 0.6484], ["O", 0.2615, 0.3412, 0.7585], ["O", 0.7229, 0.5831, 0.8043], ["O", 0.8244, 0.5372, 0.8535], ["O", 0.4828, 0.1835, 0.6934], ["Be", 0.411, 0.3462, 0.7618], ["O", 0.7637, 0.0474, 0.7651], ["O", 0.5028, 0.6448, 0.8071], ["Ta", 0.7868, 0.9245, 0.7396], ["O", 0.5211, 0.9865, 0.9601], ["O", 0.5765, 0.31, 0.8492], ["Be", 0.9395, 0.8315, 0.8711], ["O", 0.2956, 0.2348, 0.8553], ["O", 0.0601, 0.309, 0.6924], ["O", 0.0514, 0.99, 0.8546], ["O", 0.51, 0.7421, 0.8695], ["O", 0.6815, 0.4697, 0.7074], ["Ta", 0.4155, 0.1984, 0.8264], ["Be", 0.3613, 0.208, 0.7086], ["Ta", 0.9313, 0.3571, 0.6835], ["O", 0.3297, 0.1484, 0.6478], ["O", 0.0014, 0.6282, 0.7611], ["O", 0.2084, 0.0554, 0.705], ["O", 0.992, 0.5148, 0.7073], ["Be", 0.7765, 0.6253, 0.8363], ["O", 0.5025, 0.4962, 0.9605], ["Be", 0.7493, 0.3785, 0.8426], ["O", 0.4988, 0.9128, 0.9114], ["Ta", 0.0937, 0.7018, 0.7247], ["O", 0.7682, 0.9866, 0.7024], ["O", 0.5527, 0.9195, 0.7956], ["Ta", 0.1576, 0.3129, 0.7906], ["Ta", 0.9441, 0.9365, 0.818], ["O", 0.1634, 0.2019, 0.912], ["O", 0.9779, 0.0006, 0.7385], ["O", 0.3122, 0.7142, 0.8346], ["O", 0.0951, 0.2876, 0.9603], ["Ta", 0.1735, 0.2708, 0.8757], ["O", 0.3918, 0.2994, 0.7974], ["O", 0.8079, 0.0336, 0.8256], ["Ta", 0.3363, 0.798, 0.9377], ["O", 0.0235, 0.8486, 0.8002], ["O", 0.5234, 0.5118, 0.8557], ["Be", 0.6363, 0.5791, 0.7249], ["O", 0.4948, 0.839, 0.6909], ["Ta", 0.6054, 0.2396, 0.7283], ["Be", 0.1651, 0.5401, 0.8907], ["O", 0.2548, 0.8386, 0.7898], ["O", 0.8071, 0.6334, 0.6489], ["O", 0.7232, 0.985, 0.8912], ["O", 0.7733, 0.8562, 0.7895], ["O", 0.603, 0.6325, 0.6939], ["O", 0.2983, 0.993, 0.8414], ["O", 0.5599, 0.8307, 0.7438], ["Be", 0.9813, 0.6183, 0.8614], ["O", 0.963, 0.4464, 0.6476]]}, "structure_after_r2scan": {"lattice_angstrom": [[9.567, 5.524, 0.0], [-9.567, 5.524, 0.0], [0.0, 0.0, 46.148]], "sites_fractional": [["Ga", 0.9959, 0.493, 0.609], ["Ga", 0.1704, 0.8324, 0.6065], ["Ga", 0.0001, 0.9967, 0.6085], ["Ga", 0.1715, 0.3325, 0.6094], ["Ga", 0.3321, 0.6667, 0.6046], ["Ga", 0.3297, 0.1623, 0.6068], ["Ga", 0.4957, 0.503, 0.6063], ["Ga", 0.6644, 0.837, 0.608], ["Ga", 0.5015, 0.0042, 0.6092], ["Ga", 0.6617, 0.3344, 0.6086], ["Ga", 0.8309, 0.6641, 0.6086], ["Ga", 0.8359, 0.1679, 0.6092], ["N", 0.1603, 0.6612, 0.5941], ["N", 0.3367, 0.0007, 0.5932], ["N", 0.1639, 0.1622, 0.5939], ["N", 0.3309, 0.4989, 0.5924], ["N", 0.5003, 0.8393, 0.5935], ["N", 0.4956, 0.3339, 0.5939], ["N", 0.6674, 0.6709, 0.5944], ["N", 0.8351, 0.0004, 0.595], ["N", 0.6698, 0.1713, 0.5949], ["N", 0.8307, 0.4978, 0.5948], ["N", 0.9988, 0.8289, 0.5946], ["N", 0.0033, 0.3306, 0.5949], ["Ga", 0.1649, 0.6654, 0.5517], ["Ga", 0.3347, 0.0005, 0.5514], ["Ga", 0.1661, 0.1664, 0.5519], ["Ga", 0.3325, 0.4989, 0.551], ["Ga", 0.5007, 0.8352, 0.5516], ["Ga", 0.4995, 0.3333, 0.5517], ["Ga", 0.6672, 0.6678, 0.552], ["Ga", 0.834, 0.0004, 0.5523], ["Ga", 0.6672, 0.1674, 0.5524], ["Ga", 0.833, 0.4996, 0.5523], ["Ga", 0.9995, 0.8327, 0.5521], ["Ga", 0.0009, 0.3328, 0.5525], ["N", 0.0, 0.5, 0.5378], ["N", 0.1667, 0.8333, 0.5378], ["N", 0.0, 0.0, 0.5378], ["N", 0.1667, 0.3333, 0.5378], ["N", 0.3333, 0.6667, 0.5378], ["N", 0.3333, 0.1667, 0.5378], ["N", 0.5, 0.5, 0.5378], ["N", 0.6667, 0.8333, 0.5378], ["N", 0.5, 0.0, 0.5378], ["N", 0.6667, 0.3333, 0.5378], ["N", 0.8333, 0.6667, 0.5378], ["N", 0.8333, 0.1667, 0.5378], ["Ga", 0.0, 0.5, 0.4954], ["Ga", 0.1667, 0.8333, 0.4954], ["Ga", 0.0, 0.0, 0.4954], ["Ga", 0.1667, 0.3333, 0.4954], ["Ga", 0.3333, 0.6667, 0.4954], ["Ga", 0.3333, 0.1667, 0.4954], ["Ga", 0.5, 0.5, 0.4954], ["Ga", 0.6667, 0.8333, 0.4954], ["Ga", 0.5, 0.0, 0.4954], ["Ga", 0.6667, 0.3333, 0.4954], ["Ga", 0.8333, 0.6667, 0.4954], ["Ga", 0.8333, 0.1667, 0.4954], ["N", 0.1667, 0.6667, 0.4816], ["N", 0.3333, 1.0, 0.4816], ["N", 0.1667, 0.1667, 0.4816], ["N", 0.3333, 0.5, 0.4816], ["N", 0.5, 0.8333, 0.4816], ["N", 0.5, 0.3333, 0.4816], ["N", 0.6667, 0.6667, 0.4816], ["N", 0.8333, 1.0, 0.4816], ["N", 0.6667, 0.1667, 0.4816], ["N", 0.8333, 0.5, 0.4816], ["N", 0.0, 0.8333, 0.4816], ["N", 1.0, 0.3333, 0.4816], ["Ga", 0.1667, 0.6667, 0.4392], ["Ga", 0.3333, 1.0, 0.4392], ["Ga", 0.1667, 0.1667, 0.4392], ["Ga", 0.3333, 0.5, 0.4392], ["Ga", 0.5, 0.8333, 0.4392], ["Ga", 0.5, 0.3333, 0.4392], ["Ga", 0.6667, 0.6667, 0.4392], ["Ga", 0.8333, 1.0, 0.4392], ["Ga", 0.6667, 0.1667, 0.4392], ["Ga", 0.8333, 0.5, 0.4392], ["Ga", 0.0, 0.8333, 0.4392], ["Ga", 1.0, 0.3333, 0.4392], ["N", 0.0, 0.5, 0.4253], ["N", 0.1667, 0.8333, 0.4253], ["N", 0.0, 0.0, 0.4253], ["N", 0.1667, 0.3333, 0.4253], ["N", 0.3333, 0.6667, 0.4253], ["N", 0.3333, 0.1667, 0.4253], ["N", 0.5, 0.5, 0.4253], ["N", 0.6667, 0.8333, 0.4253], ["N", 0.5, 0.0, 0.4253], ["N", 0.6667, 0.3333, 0.4253], ["N", 0.8333, 0.6667, 0.4253], ["N", 0.8333, 0.1667, 0.4253], ["Ga", 0.0, 0.5, 0.3829], ["Ga", 0.1667, 0.8333, 0.3829], ["Ga", 0.0, 0.0, 0.3829], ["Ga", 0.1667, 0.3333, 0.3829], ["Ga", 0.3333, 0.6667, 0.3829], ["Ga", 0.3333, 0.1667, 0.3829], ["Ga", 0.5, 0.5, 0.3829], ["Ga", 0.6667, 0.8333, 0.3829], ["Ga", 0.5, 0.0, 0.3829], ["Ga", 0.6667, 0.3333, 0.3829], ["Ga", 0.8333, 0.6667, 0.3829], ["Ga", 0.8333, 0.1667, 0.3829], ["N", 0.1667, 0.6667, 0.369], ["N", 0.3333, 1.0, 0.369], ["N", 0.1667, 0.1667, 0.369], ["N", 0.3333, 0.5, 0.369], ["N", 0.5, 0.8333, 0.369], ["N", 0.5, 0.3333, 0.369], ["N", 0.6667, 0.6667, 0.369], ["N", 0.8333, 1.0, 0.369], ["N", 0.6667, 0.1667, 0.369], ["N", 0.8333, 0.5, 0.369], ["N", 0.0, 0.8333, 0.369], ["N", 1.0, 0.3333, 0.369], ["H", 0.3333, 1.0, 0.3469], ["H", 0.1667, 0.1667, 0.3469], ["H", 0.3333, 0.5, 0.3469], ["H", 0.5, 0.8333, 0.3469], ["H", 0.6667, 0.6667, 0.3469], ["H", 0.6667, 0.1667, 0.3469], ["H", 0.8333, 0.5, 0.3469], ["H", 0.0, 0.8333, 0.3469], ["H", 1.0, 0.3333, 0.3469], ["Ga", 0.9978, 0.4981, 0.0008], ["Ga", 0.1722, 0.8337, 0.9981], ["Ga", 0.0087, 0.0014, 0.0006], ["Ga", 0.1583, 0.3285, 0.9992], ["Ga", 0.3354, 0.6662, 0.001], ["Ga", 0.3363, 0.1681, 0.9997], ["Ga", 0.4988, 0.5007, 0.0001], ["Ga", 0.6678, 0.8356, 0.9981], ["Ga", 0.5038, 0.0021, 0.9997], ["Ga", 0.6681, 0.3351, 0.0006], ["Ga", 0.8345, 0.6724, 0.9993], ["Ga", 0.8294, 0.1639, 0.005], ["N", 0.1667, 0.665, 0.0134], ["N", 0.3358, 0.0009, 0.0131], ["N", 0.1703, 0.1694, 0.0137], ["N", 0.3283, 0.4951, 0.0129], ["N", 0.5039, 0.8346, 0.0139], ["N", 0.501, 0.3355, 0.0145], ["N", 0.6653, 0.6693, 0.0131], ["N", 0.8371, 0.9966, 0.0138], ["N", 0.6627, 0.1683, 0.0158], ["N", 0.834, 0.5053, 0.0133], ["N", 0.0067, 0.8341, 0.0135], ["N", 0.9982, 0.3328, 0.0155], ["Ga", 0.1666, 0.6669, 0.0559], ["Ga", 0.3337, 0.0001, 0.0556], ["Ga", 0.1676, 0.1675, 0.0561], ["Ga", 0.3324, 0.4988, 0.0558], ["Ga", 0.5014, 0.834, 0.0561], ["Ga", 0.5, 0.3334, 0.0562], ["Ga", 0.6664, 0.6673, 0.0557], ["Ga", 0.8336, 0.9981, 0.0564], ["Ga", 0.6647, 0.1668, 0.0572], ["Ga", 0.8332, 0.5009, 0.0559], ["Ga", 0.0015, 0.8332, 0.0558], ["Ga", 0.0009, 0.3341, 0.0571], ["N", 0.0, 0.5, 0.0701], ["N", 0.1667, 0.8333, 0.0701], ["N", 0.0, 0.0, 0.0701], ["N", 0.1667, 0.3333, 0.0701], ["N", 0.3333, 0.6667, 0.0701], ["N", 0.3333, 0.1667, 0.0701], ["N", 0.5, 0.5, 0.0701], ["N", 0.6667, 0.8333, 0.0701], ["N", 0.5, 0.0, 0.0701], ["N", 0.6667, 0.3333, 0.0701], ["N", 0.8333, 0.6667, 0.0701], ["N", 0.8333, 0.1667, 0.0701], ["Ga", 0.0, 0.5, 0.1126], ["Ga", 0.1667, 0.8333, 0.1126], ["Ga", 0.0, 0.0, 0.1126], ["Ga", 0.1667, 0.3333, 0.1126], ["Ga", 0.3333, 0.6667, 0.1126], ["Ga", 0.3333, 0.1667, 0.1126], ["Ga", 0.5, 0.5, 0.1126], ["Ga", 0.6667, 0.8333, 0.1126], ["Ga", 0.5, 0.0, 0.1126], ["Ga", 0.6667, 0.3333, 0.1126], ["Ga", 0.8333, 0.6667, 0.1126], ["Ga", 0.8333, 0.1667, 0.1126], ["N", 0.1667, 0.6667, 0.1264], ["N", 0.3333, 1.0, 0.1264], ["N", 0.1667, 0.1667, 0.1264], ["N", 0.3333, 0.5, 0.1264], ["N", 0.5, 0.8333, 0.1264], ["N", 0.5, 0.3333, 0.1264], ["N", 0.6667, 0.6667, 0.1264], ["N", 0.8333, 1.0, 0.1264], ["N", 0.6667, 0.1667, 0.1264], ["N", 0.8333, 0.5, 0.1264], ["N", 0.0, 0.8333, 0.1264], ["N", 1.0, 0.3333, 0.1264], ["Ga", 0.1667, 0.6667, 0.1688], ["Ga", 0.3333, 1.0, 0.1688], ["Ga", 0.1667, 0.1667, 0.1688], ["Ga", 0.3333, 0.5, 0.1688], ["Ga", 0.5, 0.8333, 0.1688], ["Ga", 0.5, 0.3333, 0.1688], ["Ga", 0.6667, 0.6667, 0.1688], ["Ga", 0.8333, 1.0, 0.1688], ["Ga", 0.6667, 0.1667, 0.1688], ["Ga", 0.8333, 0.5, 0.1688], ["Ga", 0.0, 0.8333, 0.1688], ["Ga", 1.0, 0.3333, 0.1688], ["N", 0.0, 0.5, 0.1827], ["N", 0.1667, 0.8333, 0.1827], ["N", 0.0, 0.0, 0.1827], ["N", 0.1667, 0.3333, 0.1827], ["N", 0.3333, 0.6667, 0.1827], ["N", 0.3333, 0.1667, 0.1827], ["N", 0.5, 0.5, 0.1827], ["N", 0.6667, 0.8333, 0.1827], ["N", 0.5, 0.0, 0.1827], ["N", 0.6667, 0.3333, 0.1827], ["N", 0.8333, 0.6667, 0.1827], ["N", 0.8333, 0.1667, 0.1827], ["Ga", 0.0, 0.5, 0.2251], ["Ga", 0.1667, 0.8333, 0.2251], ["Ga", 0.0, 0.0, 0.2251], ["Ga", 0.1667, 0.3333, 0.2251], ["Ga", 0.3333, 0.6667, 0.2251], ["Ga", 0.3333, 0.1667, 0.2251], ["Ga", 0.5, 0.5, 0.2251], ["Ga", 0.6667, 0.8333, 0.2251], ["Ga", 0.5, 0.0, 0.2251], ["Ga", 0.6667, 0.3333, 0.2251], ["Ga", 0.8333, 0.6667, 0.2251], ["Ga", 0.8333, 0.1667, 0.2251], ["N", 0.1667, 0.6667, 0.239], ["N", 0.3333, 1.0, 0.239], ["N", 0.1667, 0.1667, 0.239], ["N", 0.3333, 0.5, 0.239], ["N", 0.5, 0.8333, 0.239], ["N", 0.5, 0.3333, 0.239], ["N", 0.6667, 0.6667, 0.239], ["N", 0.8333, 1.0, 0.239], ["N", 0.6667, 0.1667, 0.239], ["N", 0.8333, 0.5, 0.239], ["N", 0.0, 0.8333, 0.239], ["N", 1.0, 0.3333, 0.239], ["H", 0.3333, 1.0, 0.2611], ["H", 0.1667, 0.1667, 0.2611], ["H", 0.3333, 0.5, 0.2611], ["H", 0.5, 0.8333, 0.2611], ["H", 0.6667, 0.6667, 0.2611], ["H", 0.6667, 0.1667, 0.2611], ["H", 0.8333, 0.5, 0.2611], ["H", 0.0, 0.8333, 0.2611], ["H", 1.0, 0.3333, 0.2611], ["O", 0.5066, 0.5316, 0.6464], ["O", 0.2234, 0.6651, 0.9093], ["O", 0.0628, 0.1189, 0.803], ["Be", 0.2223, 0.3705, 0.6866], ["O", 0.753, 0.206, 0.9187], ["O", 0.0365, 0.7796, 0.6924], ["O", 0.7593, 0.3459, 0.7505], ["O", 0.7715, 0.3414, 0.8093], ["Ta", 0.8689, 0.8801, 0.9387], ["O", 0.4683, 0.0988, 0.8031], ["O", 0.0419, 0.5499, 0.8086], ["O", 0.435, 0.2437, 0.7411], ["Be", 0.5382, 0.3921, 0.8709], ["O", 0.841, 0.7286, 0.9614], ["Ta", 0.6307, 0.6423, 0.7814], ["Ta", 0.647, 0.5085, 0.6695], ["O", 0.5273, 0.5002, 0.7535], ["O", 0.3563, 0.6767, 0.9615], ["O", 0.7326, 0.21, 0.6957], ["O", 0.8899, 0.8318, 0.9027], ["O", 0.9012, 0.0817, 0.9297], ["O", 0.2704, 0.7416, 0.7251], ["O", 0.8231, 0.1491, 0.6496], ["O", 0.0054, 0.3269, 0.778], ["O", 0.5594, 0.9924, 0.8537], ["Ta", 0.3819, 0.8925, 0.8158], ["O", 0.5403, 0.0544, 0.7423], ["Be", 0.9605, 0.3576, 0.8708], ["O", 0.5194, 0.3567, 0.9033], ["O", 0.3108, 0.5343, 0.6941], ["O", 0.6943, 0.8694, 0.9558], ["Be", 0.4337, 0.8059, 0.7236], ["O", 0.6557, 0.3436, 0.9608], ["O", 0.7898, 0.1566, 0.9669], ["O", 0.735, 0.7201, 0.7425], ["O", 0.0454, 0.7642, 0.8657], ["O", 0.5304, 0.0533, 0.6492], ["Ta", 0.4129, 0.5872, 0.8457], ["Be", 0.0986, 0.9772, 0.7317], ["O", 0.222, 0.4453, 0.8216], ["Be", 0.0716, 0.1499, 0.9412], ["O", 0.0637, 0.5202, 0.8618], ["O", 0.8193, 0.7683, 0.8443], ["Be", 0.4895, 0.172, 0.6606], ["O", 0.3522, 0.188, 0.9598], ["Ta", 0.9387, 0.3009, 0.9403], ["O", 0.6101, 0.3357, 0.6483], ["Ta", 0.674, 0.024, 0.9333], ["O", 0.215, 0.3261, 0.647], ["Be", 0.0948, 0.7928, 0.7771], ["O", 0.9732, 0.4551, 0.9617], ["O", 0.1145, 0.8612, 0.7458], ["Ta", 0.4539, 0.6619, 0.6733], ["O", 0.2082, 0.8589, 0.6455], ["Be", 0.5404, 0.8811, 0.8802], ["O", 0.2089, 0.8313, 0.959], ["O", 0.3274, 0.309, 0.6913], ["Ta", 0.1381, 0.9418, 0.6699], ["Be", 0.5812, 0.9618, 0.7613], ["O", 0.347, 0.6649, 0.643], ["O", 0.0242, 0.3849, 0.905], ["Ta", 0.9075, 0.4289, 0.7823], ["O", 0.7995, 0.2814, 0.8615], ["Be", 0.1528, 0.5639, 0.8301], ["Ta", 0.505, 0.3427, 0.9429], ["Ta", 0.7544, 0.0919, 0.8588], ["O", 0.9842, 0.2175, 0.8635], ["Be", 0.1431, 0.91, 0.8537], ["O", 0.6465, 0.8633, 0.6476], ["O", 0.039, 0.0089, 0.9599], ["Ta", 0.6665, 0.0133, 0.6723], ["Be", 0.2961, 0.2623, 0.6602], ["O", 0.2594, 0.4634, 0.8782], ["Be", 0.7087, 0.9619, 0.7968], ["O", 0.0176, 0.9752, 0.6483], ["O", 0.2515, 0.3352, 0.7572], ["O", 0.7174, 0.5727, 0.8032], ["O", 0.8212, 0.5275, 0.8518], ["O", 0.4776, 0.1789, 0.6934], ["Be", 0.4004, 0.3408, 0.761], ["O", 0.7559, 0.0401, 0.7655], ["O", 0.497, 0.6353, 0.8075], ["Ta", 0.7805, 0.9179, 0.7401], ["O", 0.5142, 0.9814, 0.96], ["O", 0.5683, 0.3027, 0.848], ["Be", 0.9338, 0.82, 0.8703], ["O", 0.2852, 0.2262, 0.8551], ["O", 0.057, 0.306, 0.6919], ["O", 0.0445, 0.9796, 0.8542], ["O", 0.5045, 0.7367, 0.8695], ["O", 0.6747, 0.4664, 0.7076], ["Ta", 0.4052, 0.1909, 0.8257], ["Be", 0.3554, 0.2019, 0.7087], ["Ta", 0.925, 0.3491, 0.6827], ["O", 0.3274, 0.1465, 0.6478], ["O", 0.9958, 0.6182, 0.7605], ["O", 0.2032, 0.0506, 0.7052], ["O", 0.9841, 0.508, 0.7062], ["Be", 0.7749, 0.6167, 0.8349], ["O", 0.5008, 0.4922, 0.9601], ["Be", 0.7423, 0.3683, 0.8416], ["O", 0.4898, 0.9065, 0.9112], ["Ta", 0.0873, 0.6945, 0.7241], ["O", 0.7629, 0.9797, 0.7026], ["O", 0.5448, 0.9138, 0.7958], ["Ta", 0.1567, 0.3068, 0.7907], ["Ta", 0.9372, 0.9283, 0.8176], ["O", 0.1635, 0.1979, 0.9128], ["O", 0.9714, 0.9929, 0.7386], ["O", 0.3056, 0.706, 0.8342], ["O", 0.0902, 0.2819, 0.9606], ["Ta", 0.1663, 0.2624, 0.8764], ["O", 0.3713, 0.2935, 0.7977], ["O", 0.7991, 0.0236, 0.8259], ["Ta", 0.327, 0.7907, 0.9371], ["O", 0.0157, 0.8417, 0.7991], ["O", 0.5121, 0.501, 0.8563], ["Be", 0.6294, 0.5747, 0.7247], ["O", 0.4904, 0.8388, 0.6909], ["Ta", 0.5967, 0.2296, 0.7287], ["Be", 0.1573, 0.5312, 0.8902], ["O", 0.2452, 0.828, 0.7895], ["O", 0.8035, 0.6307, 0.6488], ["O", 0.7144, 0.9738, 0.8918], ["O", 0.765, 0.8479, 0.7895], ["O", 0.5992, 0.6309, 0.6938], ["O", 0.2921, 0.9861, 0.8412], ["O", 0.553, 0.8231, 0.7439], ["Be", 0.9803, 0.6077, 0.8588], ["O", 0.9583, 0.4423, 0.6473]]}, "definitions": "The barrier for holes is the channel's valence edge less the insulator's, and that for electrons is the insulator's conduction edge less the channel's. By our own rule, the glass's valence edge passes over one filled level for every 20 anions, which in oxides usually puts it 0.2 to 0.7 eV under the highest, and with nitrogen can put it further. Its conduction edge passes over up to as many empty levels that are spread over fewer than ten atoms.", "run_times": ["r²SCAN and HSE06 on the channel's crystal (4 atoms): 11 s on 16 vCPUs (Intel Xeon).", "melt, quench and vibrations of the glass with PET-MAD, 6 runs (110 atoms): 1,181 to 3,179 s each on 4 vCPUs (AMD EPYC, Intel Xeon).", "r²SCAN relaxation of the glass in the DFT code, 6 runs (110 atoms): 138 to 606 s each on 16 vCPUs (AMD EPYC, Intel Xeon).", "levels of the glass in the DFT code, once with HSE06 and twice with dielectric-dependent PBE0, 6 runs (110 atoms): 315 to 373 s each on 16 vCPUs (AMD EPYC, Intel Xeon).", "melt and quench of the insulator on the channel with PET-MAD, 10 runs (298 atoms): 707 to 2,955 s each on 16 vCPUs (AMD EPYC, Intel Xeon).", "r²SCAN relaxation of the stack in the DFT code, 10 runs (388 atoms): 319 to 701 s each on 16 vCPUs (AMD EPYC, Intel Xeon)."]}